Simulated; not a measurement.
{"formula": "La2ZnP4", "space_group": "P-4m2", "property": "relaxed structure and formation energy", "method": {"name": "r²SCAN", "program": "dft", "known_error": "On compounds other than oxides and halides in our tests, it missed measured formation enthalpies by 0.06 eV per atom and volumes by 1.6% on average. Its competing phases and elements may have used any of our builds. Put on one zero, their energies agreed within 0.13 meV per atom in nine of ten, but about one magnetic run in fifty ended in another state."}, "notes": ["A learned potential took the relaxation's first steps, and DFT finished it. No distortion of lower symmetry was looked for, except any that an order of spins or orbitals brings, so the crystal may be unstable against one.", "The hull is built from a list of measured and predicted phases of these elements, in the same method. Most of those were relaxed by a learned potential and then loosely by DFT, which in a few left the potential's cell as it was.", "The states at the Fermi level are averaged over about 0.1 eV.", "A label such as P1 counts that element's sites, in the structure's order.", "The formation energy is relative to double hcp La, hcp Zn and black P (measured enthalpies usually start from red P or else from white P, which lies higher).", "Our list of phases has no other structure of this formula, so none was compared."], "values": {"formation_energy_eV_per_atom": -1.022, "energy_above_hull_meV_per_atom": 162, "cohesive_energy_eV_per_atom": 4.29, "band_gap_eV": 0.0, "states_at_fermi_level_per_eV_per_atom": 0.21, "unenhanced_sommerfeld_coefficient_mJ_per_K2_per_mol_of_atoms": 0.5, "density_g_per_cm3": 5.08, "volume_Å3_per_atom": 21.79, "magnetic_order": "none", "dimensions_of_bonding": 3, "is_polar": false, "nearest_neighbours_Å": {"Zn–P": 2.41, "P–P": 2.72, "La–P": 2.98}, "neighbours": {"La": "8 P (4 at 2.98 and 4 at 3.13 Å), 2 Zn at 3.30 Å and 4 La at 3.84 Å", "Zn": "4 P at 2.41 Å and 4 La at 3.30 Å [ZnP₄ tetrahedron]", "P1": "4 P at 2.72 Å and 4 La at 3.13 Å", "P2": "4 P at 2.72 Å and 4 La at 3.13 Å", "P3": "2 Zn at 2.41 Å (106° apart) and 4 La at 2.98 Å"}, "shortest_distances_of_other_pairs_Å": {"Zn–Zn": 3.84}, "lowest_mixture_of_other_formulas": [{"formula": "LaP", "space_group": "Fm-3m", "share_of_atoms": 0.571, "formation_energy_eV_per_atom": -1.823, "structure_is_from": "the Materials Project"}, {"formula": "ZnP2", "space_group": "P4_32_12", "share_of_atoms": 0.429, "formation_energy_eV_per_atom": -0.331, "structure_is_from": "the Materials Project"}], "energy_above_that_mixture_meV_per_atom": 162}, "structure": {"cell": {"a": 3.843, "c": 10.328}, "sites": [["La", "2g", 0, 0.5, 0.2603], ["Zn", "1a", 0, 0, 0], ["P", "1c", 0.5, 0.5, 0.5], ["P", "1d", 0, 0, 0.5], ["P", "2g", 0, 0.5, 0.8588]], "relaxed_in": "r²SCAN", "before_relaxation": {"source": "a guess, made by putting other elements into another crystal's structure, and relaxing or resizing it with learned potentials", "space_group": "P-4m2", "cell": {"a": 3.88, "c": 10.158}, "sites": [["La", "2g", 0, 0.5, 0.2612], ["Zn", "1a", 0, 0, 0], ["P", "1c", 0.5, 0.5, 0.5], ["P", "1d", 0, 0, 0.5], ["P", "2g", 0, 0.5, 0.8567]]}}, "notes_on_the_results": {"notes": ["Through its 8 P, La shares faces with 4 La, edges with 4 La and 2 Zn, and corners with 4 La and 4 Zn. Through its 4 P, Zn shares edges with 4 La, and corners with 8 La and 4 Zn (Zn–P–Zn 106°).", "The relaxed crystal is itself among the listed phases, one built by analogy with a form of La₂ZnSb₄.", "No lower state came from starting with parallel spins.", "It has no gap, as the valence and conduction bands overlap, by at least 0.61 eV."]}, "run_times": {"relaxation_and_ground_state": ["The learned potential PET-MAD, first guess at the structure, which DFT may not use (7 atoms): 10 s on 4 vCPUs (Intel Xeon).", "r²SCAN single point, 5 runs (7 atoms): from 10 s to 20 s (both of those: 200 k-points, spin-polarised, light settings) on 4 vCPUs, summing to 77 s.", "r²SCAN relaxation (7 atoms, 256 k-points, 5 steps): 29 s on 4 vCPUs (Intel Xeon).", "r²SCAN single point with band energies, 3 runs (7 atoms, 294 k-points): from 7 s (bands at 15 k-points) to 29 s (bands at 149 k-points) on 4 vCPUs, summing to 54 s.", "r²SCAN single point with band energies (7 atoms, 294 k-points, bands at 460 k-points): 11 s on 16 vCPUs (AMD EPYC).", "Together these used 14 vCPU-minutes."]}}